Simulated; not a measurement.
{"formula": "RbBi(SCN)4", "space_group": "P2_12_12", "property": "refractive index and optical absorption", "method": {"name": "r²SCAN by independent particles, moved to HSE06's gap, without excitons, local fields, phonons or spin–orbit coupling", "program": "dft", "known_error": "In our tests on 54 crystals with direct gaps over 1.2 eV, it missed the refractive index measured below the gap by 3% on average, while Abbe numbers were about a quarter too high, and absorption near the edge was often only half the measured."}, "notes": ["Local fields, which are strong in a molecule or a molecular ion, would lower the index most along its bonds, and can halve the birefringence. If p, d or f levels of Bi form a band edge, spin–orbit coupling mixes them, which can brighten a weak or forbidden transition, though not one that parity forbids.", "The onsets share the error of HSE06's gap. In our tests on 56 compounds of Tl, Pb or Bi, HSE06 without spin–orbit coupling missed the measured gap by 0.5 eV on average, and was usually too wide.", "Coordinates of k are in the reciprocal axes of the conventional cell.", "The remaining notes are on the crystal's structure and ground state.", "Without spin–orbit coupling, the gap in r²SCAN of a compound of Pb, Bi or Po can be far wider than the real one, as it is in PbTe and Bi₂Te₃.", "With spin–orbit coupling a gap in r²SCAN is usually too narrow, so it needn't be nearer the real one than the gap without."], "caution": "Some of these results are doubtful; see the notes after them.", "values": {"refractive_index_at_long_wavelengths": 2.08, "electronic_permittivity": 4.33, "refractive_index_at_589_nm": 2.2, "refractive_index_at_589_nm_by_polarisation": {"along a": 1.97, "along b": 2.37, "along c": 2.23}, "birefringence_at_long_wavelengths": 0.333, "birefringence_at_589_nm": 0.407, "abbe_number": 12, "onset_of_direct_absorption_at_1_per_μm_eV": 3.66, "onset_above_band_gap_eV": 0.06, "onset_of_direct_absorption_at_10_per_μm_eV": 3.77, "direct_absorption_at_589_nm_per_μm": 0, "efficiency_of_an_ideal_solar_cell_0.5_μm_thick_by_direct_absorption_percent": 0.7}, "structure": {"cell": {"a": 7.886, "b": 11.153, "c": 6.583}, "sites": [["Rb", "2a", 0, 0, 0.1547], ["Bi", "2b", 0, 0.5, 0.5347], ["C", "4c", 0.0427, 0.3657, 0.9444], ["C", "4c", 0.196, 0.7562, 0.614], ["N", "4c", 0.1263, 0.4001, 0.8056], ["N", "4c", 0.2161, 0.6516, 0.598], ["S", "4c", 0.0744, 0.6796, 0.1275], ["S", "4c", 0.1645, 0.8987, 0.6387]], "relaxed_in": "r²SCAN", "starting_structure": "a measured one from the Crystallography Open Database"}, "ground_state": {"method": "r²SCAN", "program": "dft", "energy_above_hull_meV_per_atom": 250, "magnetic_order": "none"}, "notes_on_the_results": {"notes": ["Every transition is moved up by 0.59 eV, which makes the least direct gap 3.66 eV, as in HSE06. The band gap in HSE06 is 3.60 eV, and without phonons nothing is absorbed between the two.", "The transition across r²SCAN's least direct gap, at a point near k = (0.33, 0, 0.5), is weak: its Kane energy 2|p|²/m is 0.33 eV, as a mean over polarisations (0.08 along a, 0.36 along b and 0.56 along c). That is summed over the 2 transitions within about 0.03 eV of the lowest. The first transition at that point whose mean Kane energy is 1 eV or more lies 0.53 eV higher.", "The polarisations' onsets lie close together: their spread, from where one reaches 1 per μm to where all do, is 0.03 eV.", "Up to 11 eV, the mean ε₂, smoothed by 0.1 eV, has peaks of 8.0 at 4.4 eV and 5.4 at 6.2 eV.", "Spin–orbit coupling, which is left out, narrows the least direct gap by 0.75 eV, and may move the onsets by as much. A solar cell's efficiency could be far from this one.", "The remaining notes are on the crystal's structure and ground state.", "The crystal's relaxation moved far from the starting structure."]}, "run_times": {"this_property": ["HSE06 single point with band energies (28 atoms, 12 k-points, bands at 9 k-points): 61 s on 16 vCPUs (AMD EPYC).", "r²SCAN single point with independent-particle optics, 2 runs (28 atoms, 36 k-points): 71 s (1 k-point for the optics, 52 empty bands) and 16 min (110 empty bands, k·p interpolation between the k-points) on 4 vCPUs (AMD EPYC).", "Together these used 86 vCPU-minutes."]}}